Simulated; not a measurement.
{"formula": "La2Pd2SnP", "space_group": "P-6m2", "property": "relaxed structure and formation energy", "method": {"name": "r²SCAN", "program": "dft", "known_error": "On alloys and other crystals with few anions or none in our tests, it missed measured formation enthalpies by 0.05 eV per atom and volumes by 1.5% on average. Its competing phases and elements may have used any of our builds. Put on one zero, their energies agreed within 0.13 meV per atom in nine of ten, but about one magnetic run in fifty ended in another state."}, "notes": ["A learned potential took the relaxation's first steps, and DFT finished it. No distortion of lower symmetry was looked for, except any that an order of spins or orbitals brings, so the crystal may be unstable against one.", "The values with spin–orbit coupling rest on a further run, with no atom moved. All the others leave it out.", "The hull is built from a list of measured and predicted phases of these elements, in the same method. Most of those were relaxed by a learned potential and then loosely by DFT, which in a few left the potential's cell as it was.", "In our tests the cohesive energies of 22 transition metals missed by 0.4 eV per atom on average, and a compound carries its elements' errors in proportion.", "The states at the Fermi level are averaged over about 0.1 eV.", "A label such as Pd1 counts that element's sites, in the structure's order.", "Our list of phases has no other structure of this formula, so none was compared.", "r²SCAN puts grey tin, the reference for Sn, about 0.1 eV per atom too far below white tin, the metal (against the real difference in Mehl et al., arXiv:2010.07168). So a metal's formation energy can be about 0.1 eV too high for each Sn atom, as our fit to measured intermetallics also finds, with a wide scatter. That changes its energy above the hull only where elemental Sn is a competing phase."], "values": {"formation_energy_eV_per_atom": -1.146, "energy_above_hull_meV_per_atom": 67, "cohesive_energy_eV_per_atom": 4.93, "band_gap_eV": 0.0, "states_at_fermi_level_per_eV_per_atom": 0.41, "unenhanced_sommerfeld_coefficient_mJ_per_K2_per_mol_of_atoms": 0.97, "density_g_per_cm3": 7.46, "volume_Å3_per_atom": 23.76, "magnetic_order": "none", "formation_energy_with_spin_orbit_eV_per_atom": -1.146, "band_gap_with_spin_orbit_eV": 0.0, "states_at_fermi_level_with_spin_orbit_per_eV_per_atom": 0.41, "dimensions_of_bonding": 3, "is_polar": false, "nearest_neighbours_Å": {"Pd–P": 2.56, "Pd–Sn": 2.56, "La–Pd": 3.2}, "neighbours": {"La": "6 Pd (3 at 3.20 and 3 at 3.41 Å), 3 P at 3.20 Å, 3 Sn at 3.41 Å and 1 La at 3.85 Å", "Pd1": "3 P at 2.56 Å and 6 La at 3.20 Å [PdP₃ trigonal plane]", "Pd2": "3 Sn at 2.56 Å and 6 La at 3.41 Å", "Sn": "3 Pd at 2.56 Å and 6 La at 3.41 Å", "P": "3 Pd at 2.56 Å and 6 La at 3.20 Å"}, "lowest_mixture_of_other_formulas": [{"formula": "LaPdP", "space_group": "P6_3/mmc", "share_of_atoms": 0.5, "formation_energy_eV_per_atom": -1.442, "structure_is_from": "the Materials Project"}, {"formula": "LaPdSn", "space_group": "P-62m", "share_of_atoms": 0.5, "formation_energy_eV_per_atom": -0.985, "structure_is_from": "the Materials Project"}], "energy_above_that_mixture_meV_per_atom": 67}, "structure": {"cell": {"a": 4.439, "c": 8.354}, "sites": [["La", "2g", 0, 0, 0.2303], ["Pd", "1c", "1/3", "2/3", 0], ["Pd", "1f", "2/3", "1/3", 0.5], ["Sn", "1d", "1/3", "2/3", 0.5], ["P", "1e", "2/3", "1/3", 0]], "relaxed_in": "r²SCAN", "before_relaxation": {"source": "a calculated one from the Open Quantum Materials Database", "space_group": "P-6m2", "cell": {"a": 4.462, "c": 8.302}, "sites": [["La", "2g", 0, 0, 0.2304], ["Pd", "1c", "1/3", "2/3", 0], ["Pd", "1f", "2/3", "1/3", 0.5], ["Sn", "1d", "1/3", "2/3", 0.5], ["P", "1e", "2/3", "1/3", 0]]}}, "notes_on_the_results": {"notes": ["Through its 3 P, La shares a face with 1 La, edges with 3 Pd, and corners with 12 La (La–P–La 88 to 133°) and 3 Pd. Through its 3 P, Pd1 shares edges with 6 La, and corners with 6 La and 6 Pd (Pd–P–Pd 120°). That count leaves out Sn.", "The formation energy is relative to double hcp La, fcc Pd (ferromagnetic in r²SCAN, unlike the real metal; the moments lower that metal by about 10 meV per Pd atom), grey Sn and black P (measured enthalpies usually start from red P or else from white P, which lies higher).", "No lower state came from starting with parallel spins. The first, coarse run had moments, which died in the relaxation."]}, "run_times": {"relaxation_and_ground_state": ["The learned potential PET-MAD, first guess at the structure, which DFT may not use (6 atoms): 15 s on 4 vCPUs (AMD EPYC).", "r²SCAN single point, 5 runs (6 atoms): from 9 s (75 k-points, spin-polarised) to 27 s (726 k-points) on 4 vCPUs, summing to 85 s.", "r²SCAN relaxation, 2 runs (6 atoms, 405 k-points, spin-polarised, 6 steps): 16 s each on 16 vCPUs (AMD EPYC).", "r²SCAN single point with band energies (6 atoms, 405 k-points, bands at 147 k-points): 38 s on 4 vCPUs (Intel Xeon).", "r²SCAN single point with density of states (6 atoms, 196 k-points, 1,568-point k-mesh for the density of states): 11 s on 4 vCPUs (AMD EPYC).", "r²SCAN+SOC single point with density of states (6 atoms, 196 k-points, 1,568-point k-mesh for the density of states): 12 s on 16 vCPUs (AMD EPYC).", "Together these used 22 vCPU-minutes."]}}